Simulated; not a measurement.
{"formula": "Na4LaCe3S8", "space_group": "R-3m", "property": "band gap", "method": {"name": "HSE06, without phonons or spin–orbit coupling", "program": "dft", "known_error": "We have no test on such magnets, and in our tests on 44 magnetic insulators of 3d metals HSE06 missed the measured gap by 0.7 eV on average."}, "notes": ["Whether the gap is direct is left open, since the calculated cell is nearly 4 copies of a smaller one, whose bands it folds together.", "The remaining notes are on the crystal's structure and ground state.", "r²SCAN leaves the 4f electron of trivalent Ce at the Fermi level, which can make an insulator a metal. A partly filled 4f shell has several states in r²SCAN, and a calculation can end in one that is up to 0.1 eV per atom above the lowest.", "r²SCAN can choose the wrong magnetic order, or give one to a crystal that really has none."], "caution": "The crystal's structure or ground state is in some doubt; see the notes after the results.", "values": {"band_gap_eV": 2.98, "gap_type": null, "least_direct_gap_eV": null}, "structure": {"cell": {"a": 8.368, "c": 19.845}, "sites": [["Na", "3a", 0, 0, 0], ["Na", "9e", 0.5, 0, 0], ["La", "3b", 0, 0, 0.5], ["Ce", "9d", 0.5, 0, 0.5], ["S", "6c", 0, 0, 0.2449], ["S", "18h", 0.1654, 0.8346, 0.0881]], "relaxed_in": "r²SCAN", "starting_structure": "a calculated one from the Alexandria database"}, "ground_state": {"method": "r²SCAN", "program": "dft", "energy_above_hull_meV_per_atom": 0, "band_gap_eV": 0.91, "magnetic_order": "ferrimagnetic", "kind_of_order_is_decided_in_this_method": false}, "notes_on_the_results": {"notes": ["The remaining notes are on the crystal's structure and ground state.", "The magnetic order is undecided, since the lowest states are too close to rank with confidence.", "The magnetic order is in doubt, since the runs that ranked the orders may have filled the orbitals differently."]}, "run_times": {"this_property": ["HSE06 single point with band energies (16 atoms, 3×3×3 k-mesh, bands at 7 k-points, spin-polarised): 15 min on 16 vCPUs (Intel Xeon)."]}}